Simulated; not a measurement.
{"material": "amorphous SiO₂/largely crystalline HfO₂ with an oxide layer of Sr", "family": "dipole layers between amorphous silica and largely crystalline hafnia", "design": {"dopant": "Sr", "codopant": null, "share": 50}, "added_cations_1e14_per_cm2": {"Sr": 7.26}, "method": "Learned potentials made this structure. NEP89 quenched the two films, and PET-MAD relaxed them, and then, with every mass set to 25 u, melted the middle of the stack at 5000 K, held it at 3200 K for 4.5 ps, cooled it to 1400 K in 9 ps and then to 100 K, and relaxed it. r²SCAN at 500 eV (PAW, Γ point, dipole correction) then relaxed it for up to 12 steps, towards 0.12 eV/Å. Atoms tagged 0 stayed where the potentials put them, and those tagged 2 moved as one body. The undoped stacks' and crystalline oxides' values were calculated beforehand in the DFT code, with the same PAW files. A threshold shift is the vacuum step of a blank, which is the same stack with a layer of HfO₂, less this stack's.", "check_against_measurements": "This method missed its check: for six elements, differences between mean shifts were 0.32 V off, where 0.25 was allowed and predicting no change gives 0.44. That supports a large change's direction, and not its size. The other quantities are unchecked. Measured with Sr alone, in other stacks: the most negative of five caps of unknown dose (Kirsch et al., Applied Physics Letters, 2008), whose shifts were 0.25 to 0.6 V in size (Sivasubramani et al., VLSI Symposium 2007).", "limits": "There is no silicon channel, gate metal or fixed charge, and the layer was put at the interface by hand. The potentials have no explicit long-range electrostatics. PET-MAD's energies favour large dipoles more than r²SCAN's do, so it probably exaggerates differences between layers. The slab's free faces can set its gap. The melt's height is fixed by an assumed volume for each oxide, which the added thickness mostly repeats.", "note": "This is one small glass. Its step scatters from glass to glass by 0.6 to 1.2 V, depending on the layer, so only the mean of many is a prediction. A state's shares are as the DFT code divides it among the atoms, and another division would give other shares.", "zero_of_the_shifts": "The blank only adds HfO₂ to HfO₂, which should shift nothing, yet its vacuum step lies 0.26 ± 0.05 V from that of the stack with no layer, for an unknown cause. So the zero of these shifts is unsure by about that much, and those from the blank were mostly more negative than the measured ones.", "threshold_shift_of_all_cells_V": {"mean": -1.185, "standard_error": 0.085, "cells": 127, "mean_from_the_stack_with_no_layer": -0.909}, "r2SCAN": {"vacuum_step_hafnia_less_silica_eV": 1.421, "slab_gap_eV": 2.589, "highest_filled_state_shares": {"Si": 0.0, "O": 0.95, "Hf": 0.05, "Sr": 0.0}, "lowest_empty_state_shares": {"Si": 0.24, "O": 0.71, "Hf": 0.0, "Sr": 0.04}, "threshold_shift_V": -2.581, "largest_force_left_eV_per_angstrom": 0.069, "dopants": {"Sr": {"effective_coordination_number": 5.02, "oxygen_bond_angstrom": 2.518, "share_of_its_oxygens_on_Si": 0.23, "share_of_its_oxygens_on_Hf": 0.83}}, "Si_O_Si_bridges": 45, "oxygens_on_one_Si": 6, "O_O_bonds": 0}, "structure_from_the_learned_potentials": {"cell_angstrom": [10.5, 10.5, 30.0], "elements": "Si Si O O Si O Si O Si Si O O O O O O Si O O Si O O Si O O O O O Si O O O O Si O O Si Si O O Si O Si Si O O Si Si O O O O O O Si O O O O O O O Si O O Si O Si Si O O Si O O O O O O Hf O Hf O O O Hf O O O O O O O Hf O O Hf O O O Hf O Hf Hf Hf Hf O Hf O Hf Hf O Hf O O O O O Hf O O Hf Hf O O Hf Hf O O O O O O O O O Hf Hf O O O Hf O Hf Hf O Sr O Sr O Sr O O O Sr Sr O Sr Sr Sr O", "tags": "0101000011100001110111100100111111100110000111000101011000111001111011102221111221112111112212221111212212212112212121122121211112111222112111121111111111111111", "positions_angstrom": [[4.026, 0.804, 6.403], [8.076, 3.704, 12.042], [7.85, 9.579, 5.557], [7.075, 7.02, 10.216], [6.425, 9.243, 6.315], [7.815, 1.216, 8.771], [9.622, 6.257, 6.232], [5.628, 2.714, 9.05], [3.592, 8.635, 10.144], [2.538, 2.476, 10.97], [0.905, 5.872, 11.982], [0.784, 2.546, 5.712], [5.471, 4.987, 5.763], [0.204, 5.222, 5.532], [9.85, 6.064, 7.851], [4.65, 7.737, 9.221], [6.934, 2.102, 9.81], [2.396, 9.625, 9.557], [6.724, 6.075, 7.824], [5.904, 6.611, 9.188], [10.429, 4.412, 10.021], [3.474, 3.61, 10.335], [0.367, 4.362, 11.577], [9.876, 7.841, 5.885], [8.093, 5.905, 5.723], [4.471, 9.567, 11.164], [2.8, 4.302, 5.651], [1.184, 4.244, 7.725], [7.092, 6.716, 11.815], [6.297, 1.297, 11.057], [1.389, 6.416, 9.408], [1.811, 1.796, 9.705], [7.429, 2.537, 13.002], [4.664, 3.97, 9.318], [5.304, 5.295, 9.964], [3.598, 0.368, 7.936], [8.024, 10.09, 8.68], [1.211, 7.097, 10.871], [5.715, 6.933, 12.571], [4.524, 2.376, 6.247], [1.084, 0.961, 6.015], [5.212, 10.276, 5.931], [9.383, 9.387, 6.127], [9.161, 8.976, 11.447], [9.656, 3.767, 12.458], [3.06, 1.25, 11.832], [1.238, 4.073, 6.113], [2.177, 0.593, 8.725], [4.113, 4.438, 7.904], [3.014, 9.562, 13.303], [6.049, 7.687, 5.916], [2.732, 7.611, 11.138], [2.629, 0.649, 5.534], [8.316, 9.473, 10.14], [5.91, 2.013, 12.506], [6.734, 9.429, 7.917], [9.28, 9.691, 7.732], [1.032, 0.646, 7.603], [7.844, 3.277, 10.487], [1.571, 3.343, 11.927], [0.006, 8.135, 10.964], [10.432, 10.447, 5.434], [4.257, 4.004, 6.346], [9.475, 10.132, 12.446], [7.632, 5.235, 12.237], [2.854, 8.949, 14.81], [4.322, 8.582, 15.373], [0.467, 5.274, 8.745], [3.904, 0.01, 12.365], [8.249, 7.816, 12.293], [2.31, 10.129, 15.814], [6.55, 6.152, 6.23], [5.61, 9.902, 23.754], [8.075, 8.483, 22.412], [3.06, 10.026, 23.868], [8.724, 2.574, 16.049], [9.738, 1.963, 19.039], [0.311, 1.192, 21.856], [6.778, 1.827, 16.465], [0.083, 10.053, 23.911], [9.911, 1.479, 23.558], [1.208, 2.314, 17.299], [0.321, 8.287, 21.832], [5.29, 4.998, 18.355], [9.678, 4.816, 23.425], [4.686, 9.756, 19.317], [6.246, 2.055, 18.52], [7.397, 6.75, 20.349], [0.22, 10.088, 18.435], [0.305, 5.051, 21.79], [3.171, 6.683, 23.795], [8.099, 4.631, 22.241], [1.368, 1.458, 19.117], [0.675, 3.142, 23.704], [8.544, 6.508, 23.886], [6.831, 10.087, 22.185], [7.548, 7.482, 15.381], [3.417, 5.339, 15.237], [5.474, 5.203, 21.727], [1.913, 5.915, 16.422], [5.639, 1.427, 21.949], [6.356, 8.296, 19.519], [4.314, 8.365, 23.306], [2.004, 3.138, 22.179], [4.886, 1.454, 19.772], [2.827, 8.392, 21.892], [1.716, 10.089, 22.261], [4.606, 7.136, 19.588], [4.366, 1.179, 23.558], [0.853, 9.039, 16.903], [1.981, 10.132, 20.233], [9.736, 8.158, 23.463], [0.484, 6.568, 23.767], [5.559, 8.51, 21.595], [2.905, 4.93, 21.951], [7.338, 0.062, 15.208], [5.892, 1.869, 24.566], [10.002, 3.425, 17.245], [0.397, 7.16, 17.222], [8.762, 3.088, 24.267], [7.04, 6.457, 22.368], [8.896, 0.159, 19.153], [8.15, 0.998, 22.837], [8.014, 0.432, 17.533], [4.434, 5.066, 23.46], [4.283, 9.827, 17.204], [1.69, 3.019, 20.197], [7.156, 10.227, 20.202], [9.772, 9.249, 15.693], [3.59, 3.143, 23.629], [3.363, 1.169, 18.435], [2.026, 6.696, 20.093], [0.418, 4.768, 15.878], [5.663, 6.895, 23.742], [2.844, 1.274, 22.037], [1.798, 6.593, 22.197], [3.818, 5.152, 19.616], [8.384, 8.57, 18.546], [6.122, 4.422, 24.246], [9.066, 4.727, 18.34], [7.874, 9.071, 16.569], [2.715, 8.5, 17.782], [3.041, 8.418, 19.763], [6.952, 2.936, 23.327], [1.76, 7.749, 14.979], [9.464, 0.915, 14.39], [2.593, 4.986, 17.995], [9.739, 6.895, 14.674], [4.977, 0.868, 16.267], [6.252, 8.96, 13.807], [5.949, 3.466, 15.872], [4.974, 3.264, 12.516], [5.978, 8.641, 17.453], [5.733, 5.858, 16.218], [3.886, 5.32, 12.835], [5.184, 0.66, 13.172], [9.922, 6.618, 19.509], [3.622, 2.972, 16.651], [7.111, 4.237, 19.645], [4.358, 3.261, 20.179]]}, "structure_after_r2SCAN": {"cell_angstrom": [10.5, 10.5, 30.0], "elements": "Si Si O O Si O Si O Si Si O O O O O O Si O O Si O O Si O O O O O Si O O O O Si O O Si Si O O Si O Si Si O O Si Si O O O O O O Si O O O O O O O Si O O Si O Si Si O O Si O O O O O O Hf O Hf O O O Hf O O O O O O O Hf O O Hf O O O Hf O Hf Hf Hf Hf O Hf O Hf Hf O Hf O O O O O Hf O O Hf Hf O O Hf Hf O O O O O O O O O Hf Hf O O O Hf O Hf Hf O Sr O Sr O Sr O O O Sr Sr O Sr Sr Sr O", "tags": "0101000011100001110111100100111111100110000111000101011000111001111011102221111221112111112212221111212212212112212121122121211112111222112111121111111111111111", "positions_angstrom": [[4.026, 0.804, 6.403], [8.078, 3.805, 12.005], [7.85, 9.579, 5.557], [7.045, 7.096, 10.201], [6.425, 9.243, 6.315], [7.815, 1.216, 8.771], [9.622, 6.257, 6.232], [5.628, 2.714, 9.05], [3.631, 8.676, 10.109], [2.57, 2.452, 11.019], [0.99, 5.902, 11.933], [0.784, 2.546, 5.712], [5.471, 4.987, 5.763], [0.204, 5.222, 5.532], [9.85, 6.064, 7.851], [4.654, 7.756, 9.159], [6.964, 2.144, 9.801], [2.396, 9.61, 9.511], [6.724, 6.075, 7.824], [5.897, 6.629, 9.188], [10.46, 4.417, 10.018], [3.465, 3.588, 10.326], [0.412, 4.404, 11.576], [9.876, 7.841, 5.885], [8.093, 5.905, 5.723], [4.525, 9.65, 11.058], [2.8, 4.302, 5.651], [1.184, 4.244, 7.725], [7.154, 6.843, 11.812], [6.362, 1.348, 11.058], [1.403, 6.43, 9.372], [1.837, 1.754, 9.752], [7.481, 2.637, 12.977], [4.659, 3.973, 9.334], [5.302, 5.31, 9.956], [3.598, 0.368, 7.936], [8.024, 10.09, 8.68], [1.295, 7.126, 10.839], [5.886, 7.245, 12.673], [4.524, 2.376, 6.247], [1.084, 0.961, 6.015], [5.212, 10.276, 5.931], [9.383, 9.387, 6.127], [9.281, 9.013, 11.436], [9.644, 3.939, 12.442], [3.142, 1.252, 11.895], [1.238, 4.073, 6.113], [2.177, 0.593, 8.725], [4.113, 4.438, 7.904], [3.315, 9.558, 13.365], [6.049, 7.687, 5.916], [2.813, 7.633, 11.1], [2.629, 0.649, 5.534], [8.398, 9.512, 10.137], [5.989, 2.08, 12.506], [6.734, 9.429, 7.917], [9.28, 9.691, 7.732], [1.032, 0.646, 7.603], [7.88, 3.332, 10.444], [1.528, 3.288, 11.931], [0.152, 8.238, 10.929], [10.432, 10.447, 5.434], [4.257, 4.004, 6.346], [9.49, 10.139, 12.508], [7.488, 5.285, 12.158], [3.433, 9.223, 14.969], [4.952, 9.013, 15.46], [0.467, 5.274, 8.745], [4.083, 0.027, 12.359], [8.436, 7.792, 12.196], [2.859, 10.467, 15.86], [6.55, 6.152, 6.23], [6.452, 10.411, 23.915], [8.918, 8.992, 22.572], [3.903, 10.534, 24.028], [9.462, 2.861, 16.051], [10.454, 2.376, 19.168], [1.168, 1.726, 22.014], [7.461, 2.255, 16.536], [0.926, 10.562, 24.071], [10.754, 1.988, 23.718], [1.96, 2.796, 17.509], [1.169, 8.788, 22.0], [5.943, 5.452, 18.471], [10.521, 5.325, 23.585], [5.428, 10.223, 19.466], [6.913, 2.502, 18.59], [8.192, 7.229, 20.484], [0.954, 10.519, 18.59], [1.14, 5.565, 21.934], [4.014, 7.192, 23.956], [8.942, 5.14, 22.401], [2.096, 1.938, 19.324], [1.518, 3.651, 23.864], [9.387, 7.017, 24.046], [7.674, 10.596, 22.345], [8.141, 7.882, 15.502], [4.058, 5.627, 15.447], [6.329, 5.68, 21.893], [2.545, 6.24, 16.61], [6.482, 1.935, 22.109], [7.097, 8.754, 19.694], [5.157, 8.874, 23.466], [2.847, 3.647, 22.339], [5.632, 1.921, 19.945], [3.67, 8.901, 22.052], [2.559, 10.597, 22.422], [5.361, 7.601, 19.782], [5.209, 1.688, 23.719], [1.507, 9.408, 17.092], [2.757, 10.632, 20.394], [10.579, 8.667, 23.623], [1.327, 7.077, 23.927], [6.396, 9.009, 21.746], [3.748, 5.439, 22.111], [7.936, 0.417, 15.28], [6.735, 2.378, 24.726], [10.665, 3.72, 17.357], [1.082, 7.516, 17.454], [9.605, 3.597, 24.427], [7.883, 6.966, 22.528], [9.601, 0.566, 19.221], [8.993, 1.507, 22.997], [8.705, 0.866, 17.602], [5.277, 5.575, 23.62], [4.963, 10.308, 17.342], [2.511, 3.52, 20.343], [7.914, 10.709, 20.335], [10.413, 9.57, 15.849], [4.434, 3.652, 23.789], [4.103, 1.618, 18.605], [2.812, 7.178, 20.254], [1.059, 5.113, 16.014], [6.506, 7.404, 23.902], [3.687, 1.783, 22.197], [2.641, 7.101, 22.357], [4.518, 5.638, 19.797], [9.07, 9.019, 18.635], [6.966, 4.93, 24.406], [9.752, 5.084, 18.402], [8.479, 9.492, 16.693], [3.407, 9.02, 17.951], [3.797, 8.915, 19.925], [7.795, 3.445, 23.487], [2.416, 7.983, 15.257], [10.033, 1.093, 14.394], [3.264, 5.443, 18.215], [10.322, 7.126, 15.114], [5.637, 1.33, 16.35], [6.897, 9.272, 13.867], [6.717, 3.938, 15.964], [5.0, 3.293, 12.513], [6.627, 9.098, 17.587], [6.336, 6.33, 16.341], [4.274, 5.483, 13.114], [5.358, 0.69, 13.161], [10.714, 6.885, 19.732], [4.424, 3.472, 16.978], [7.776, 4.718, 19.801], [5.158, 3.745, 20.337]]}, "run_times": ["melt and quench of 2 cells with the learned potential PET-MAD, 64 runs (160 atoms): 2,060 to 5,392 s each on 4 vCPUs (AMD EPYC, Intel Xeon).", "r²SCAN relaxation, 127 runs (160 atoms): 83 to 706 s each on 16 vCPUs (AMD EPYC, Intel Xeon).", "HSE06 single point, 4 runs (160 atoms): 406 to 810 s each on 16 vCPUs (AMD EPYC, Intel Xeon)."]}